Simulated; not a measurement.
{"formula": "Cs2TlGaCl6", "space_group": "Fm-3m", "property": "refractive index and optical absorption", "method": {"name": "r²SCAN+rVV10 by independent particles, moved to HSE06's gap, without excitons, local fields, phonons or spin–orbit coupling", "program": "dft", "known_error": "In our tests on 54 crystals with direct gaps over 1.2 eV, it missed the refractive index measured below the gap by 3% on average, while Abbe numbers were about a quarter too high, and absorption near the edge was often only half the measured."}, "notes": ["The onsets share the error of HSE06's gap. In our tests on 31 oxides and halides of Zn, Cd, Ga, In, Ge, Sn or Sb, HSE06's gap was nearly always narrower than the measured one, by 0.55 eV on average.", "In our tests on five halides of Tl or Pb, HSE06's gap with the coupling was 0.4 to 1.0 eV narrower than the measured one.", "Coordinates of k are in the reciprocal axes of the conventional cell.", "The remaining notes are on the crystal's structure and ground state.", "Without spin–orbit coupling, the gap in r²SCAN+rVV10 of a halide of Tl or Pb is typically about 10% too narrow."], "caution": "Some of these results are doubtful; see the notes after them.", "values": {"refractive_index_at_long_wavelengths": 1.85, "electronic_permittivity": 3.43, "refractive_index_at_589_nm": 1.91, "abbe_number": 19, "onset_of_direct_absorption_at_1_per_μm_eV": 3.97, "onset_above_band_gap_eV": 0.74, "onset_of_direct_absorption_at_10_per_μm_eV": 3.97, "direct_absorption_at_589_nm_per_μm": 0, "efficiency_of_an_ideal_solar_cell_0.5_μm_thick_by_direct_absorption_percent": 0.0}, "structure": {"cell": {"a": 10.703}, "sites": [["Cs", "8c", 0.25, 0.25, 0.25], ["Tl", "4a", 0, 0, 0], ["Ga", "4b", 0.5, 0.5, 0.5], ["Cl", "24e", 0.2785, 0, 0]], "relaxed_in": "r²SCAN+rVV10", "starting_structure": "a calculated one from the Open Quantum Materials Database"}, "ground_state": {"method": "r²SCAN+rVV10", "program": "dft", "energy_above_hull_meV_per_atom": 31, "magnetic_order": "none"}, "notes_on_the_results": {"notes": ["Every transition is moved up by 0.56 eV, which makes the least direct gap 3.97 eV, as in HSE06. The band gap in HSE06 is 3.23 eV, and without phonons nothing is absorbed between the two.", "The transition across r²SCAN+rVV10's least direct gap, at a point near k = (0.71, 0.54, 0.25), is allowed: its Kane energy 2|p|²/m is 2.54 eV, as a mean over polarisations.", "Up to 11 eV, the mean ε₂, smoothed by 0.1 eV, has 6 peaks, of which the lowest in energy and the most prominent are 3.6 at 4.1 eV, 3.3 at 6.2 eV, 3.6 at 7.7 eV and 3.9 at 9.3 eV.", "Spin–orbit coupling, which is left out, narrows the least direct gap by 0.09 eV, and may move the onsets by as much."]}, "run_times": {"this_property": ["HSE06 single point with band energies (10 atoms, 3×3×3 k-mesh, bands at 4 k-points): 6 s on 16 vCPUs (AMD EPYC).", "r²SCAN+rVV10 single point with independent-particle optics (10 atoms, 4×4×4 k-mesh, 97 bands, k·p interpolation between the k-points): 21 s on 4 vCPUs (Intel Xeon).", "r²SCAN+rVV10 single point with independent-particle optics (10 atoms, 4×4×4 k-mesh, 1 k-point for the optics, 23 empty bands): 16 s on 4 vCPUs (Intel Xeon).", "Together these used 4.1 vCPU-minutes."]}}